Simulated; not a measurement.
{"formula": "C10H10Cl2N6O", "space_group": "P-1", "property": "relaxed structure and formation energy", "method": {"name": "r²SCAN+rVV10", "program": "dft", "known_error": "On molecular and organic crystals with hydrogen in our tests, none with a Hubbard U, it put 14 formation energies 0.1 eV per atom below their measured enthalpies, and made volumes 5% too small, on average. Its competing phases and elements may have used any of our builds. Put on one zero, their energies agreed within 0.13 meV per atom in nine of ten, but about one magnetic run in fifty ended in another state."}, "notes": ["The hull is built from a list of measured and predicted phases of these elements, in the same method. Most of those were relaxed by a learned potential and then loosely by DFT, which in a few left the potential's cell as it was.", "The formation energy leaves out zero-point energy, which matters with so much hydrogen, and in our tests those of compounds rich in N–H bonds lay 0.06 to 0.19 eV per atom below their measured enthalpies.", "The cohesive energy is relative to free atoms, and not to free molecules.", "An organic compound can lie far above the hull and still keep, since its bonds change only over high barriers.", "The groups are judged by their atoms' distances, and leave out bonds to metals.", "A label such as C1 counts that element's sites, in the structure's order.", "The formation energy is relative to graphite, H₂ molecules, O₂ molecules, N₂ molecules and Cl₂ molecules.", "Our list of phases has no other structure of this formula, so none was compared.", "In a crystal of molecules, the gap in r²SCAN+rVV10 was typically 35 to 45% narrower than by G₀W₀ in our tests."], "values": {"formation_energy_eV_per_atom": -0.058, "energy_above_hull_meV_per_atom": 357, "cohesive_energy_eV_per_atom": 4.7, "band_gap_eV": 3.58, "gap_is_direct": false, "least_direct_gap_eV": 3.62, "density_g_per_cm3": 1.68, "volume_Å3_per_atom": 10.27, "magnetic_order": "none", "covalent_groups_of_non_metals_per_formula_unit": {"C10H10Cl2N6O": 1}, "dimensions_of_bonding": 0, "is_polar": false, "nearest_neighbours_Å": {"H–N": 1.02, "C–H": 1.08, "C–O": 1.24, "N–N": 1.3, "C–N": 1.34, "C–C": 1.38, "C–Cl": 1.73}, "neighbours": {"C1, C2 and C6": "1 N at 1.35 to 1.41 Å and 2 C at 1.38 to 1.47 Å", "C3": "1 O at 1.24 Å, 1 N at 1.34 Å and 1 C at 1.47 Å", "C4, C7 and C10": "1 H at 1.08 Å and 2 C at 1.39 Å (C–C–C 118 to 120°)", "C5 and C9": "2 C at 1.39 to 1.40 Å (121 to 122° apart) and 1 Cl at 1.73 to 1.74 Å", "C8": "3 H at 1.09 Å and 1 C at 1.47 Å", "H1, H5, H6, H7, H8 and H10": "1 C at 1.08 to 1.09 Å", "H2": "1 N at 1.03 Å, facing 1 O at 1.88 Å (N–H···O 166°)", "H3": "1 N at 1.02 Å, facing 1 O at 2.00 Å (N–H···O 154°)", "H4": "1 N at 1.02 Å, facing 1 N at 2.10 Å (N–H···N 154°)", "H9": "1 N at 1.03 Å, facing 1 N at 1.99 Å (N–H···N 144°)", "O": "1 C at 1.24 Å", "N1": "1 C at 1.35 Å and 2 N at 1.36 and 1.37 Å", "N2 and N5": "1 H at 1.03 Å, 1 N at 1.37 to 1.41 Å and 1 C at 1.34 to 1.41 Å (N–N–C 116 to 122°)", "N3": "2 N at 1.30 and 1.36 Å (107° apart)", "N4": "1 N at 1.30 Å and 1 C at 1.36 Å (N–N–C 109°)", "N6": "2 H at 1.02 Å (104° apart) and 1 N at 1.41 Å", "Cl1 and Cl2": "1 C at 1.73 to 1.74 Å"}, "lowest_mixture_of_other_formulas": [{"formula": "NH4Cl", "space_group": "P-43m", "share_of_atoms": 0.414, "formation_energy_eV_per_atom": -0.706, "structure_is_from": "the Materials Project"}, {"formula": "C", "share_of_atoms": 0.332}, {"formula": "N2", "space_group": "P4_2/mnm", "share_of_atoms": 0.121, "formation_energy_eV_per_atom": -0.047, "structure_is_from": "the Materials Project"}, {"formula": "NH4HCO3", "space_group": "Pccn", "share_of_atoms": 0.086, "formation_energy_eV_per_atom": -0.965, "structure_is_from": "the Materials Project"}, {"formula": "NH4CH2O2N", "space_group": "Ibam", "share_of_atoms": 0.047, "formation_energy_eV_per_atom": -0.731, "structure_is_from": "the Materials Project"}], "energy_above_that_mixture_meV_per_atom": 357}, "structure": {"cell": {"a": 7.295, "b": 7.397, "c": 12.006, "alpha": 95.37, "beta": 92.89, "gamma": 112.03}, "sites": [["C", "2i", 0.0818, 0.0453, 0.3699], ["C", "2i", 0.092, 0.1152, 0.6645], ["C", "2i", 0.1004, 0.2479, 0.4029], ["C", "2i", 0.0951, 0.3311, 0.9236], ["C", "2i", 0.152, 0.3658, 0.038], ["C", "2i", 0.1916, 0.4734, 0.8552], ["C", "2i", 0.3008, 0.5393, 0.0873], ["C", "2i", 0.3044, 0.1469, 0.6732], ["C", "2i", 0.3456, 0.6464, 0.9039], ["C", "2i", 0.3975, 0.6803, 0.0188], ["H", "2i", -0.0267, 0.1971, 0.8889], ["H", "2i", 0.1105, 0.552, 0.7021], ["H", "2i", 0.2115, 0.5767, 0.5272], ["H", "2i", 0.3042, 0.6449, 0.4122], ["H", "2i", 0.3364, 0.0599, 0.6042], ["H", "2i", 0.34, 0.5637, 0.177], ["H", "2i", 0.3458, 0.0998, 0.751], ["H", "2i", 0.3934, 0.3027, 0.6729], ["H", "2i", 0.4037, 0.3378, 0.4488], ["H", "2i", 0.5165, 0.8164, 0.0539], ["O", "2i", 0.0475, 0.707, 0.6032], ["N", "2i", 0.0255, 0.2599, 0.6925], ["N", "2i", 0.1436, 0.4463, 0.7383], ["N", "2i", 0.1764, 0.8059, 0.3225], ["N", "2i", 0.2393, 0.9897, 0.3627], ["N", "2i", 0.2837, 0.3769, 0.4381], ["N", "2i", 0.321, 0.5736, 0.4785], ["Cl", "2i", 0.0272, 0.1891, 0.1224], ["Cl", "2i", 0.475, 0.8153, 0.8176]], "relaxed_in": "r²SCAN+rVV10", "before_relaxation": {"source": "a measured one from the Crystallography Open Database", "space_group": "P-1", "cell": {"a": 7.377, "b": 7.521, "c": 12.171, "alpha": 97.74, "beta": 92.66, "gamma": 110.3}, "sites": [["C", "2i", 0.0791, 0.0603, 0.3669], ["C", "2i", 0.0921, 0.0934, 0.6648], ["C", "2i", 0.1025, 0.2635, 0.3995], ["C", "2i", 0.1052, 0.3295, 0.9214], ["C", "2i", 0.16, 0.3735, 0.0352], ["C", "2i", 0.1944, 0.4629, 0.8532], ["C", "2i", 0.2992, 0.547, 0.0839], ["C", "2i", 0.3006, 0.1164, 0.6715], ["C", "2i", 0.3392, 0.6369, 0.902], ["C", "2i", 0.3887, 0.6792, 0.0161], ["H", "2i", 0.008, 0.2099, 0.8902], ["H", "2i", 0.119, 0.513, 0.705], ["H", "2i", 0.241, 0.592, 0.5198], ["H", "2i", 0.307, 0.632, 0.4153], ["H", "2i", 0.3196, 0.0201, 0.6151], ["H", "2i", 0.3327, 0.575, 0.1623], ["H", "2i", 0.3418, 0.099, 0.7457], ["H", "2i", 0.3781, 0.2453, 0.658], ["H", "2i", 0.379, 0.343, 0.4503], ["H", "2i", 0.4843, 0.7993, 0.0481], ["O", "2i", 0.0376, 0.6823, 0.6111], ["N", "2i", 0.0303, 0.2416, 0.6919], ["N", "2i", 0.1504, 0.4274, 0.7359], ["N", "2i", 0.1673, 0.8136, 0.3206], ["N", "2i", 0.2329, 0.9984, 0.359], ["N", "2i", 0.2815, 0.3821, 0.4393], ["N", "2i", 0.3269, 0.5815, 0.4742], ["Cl", "2i", 0.045, 0.2065, 0.1192], ["Cl", "2i", 0.4596, 0.7973, 0.8167]]}}, "measured": ["Measured at 120 K: a = 7.377 Å, b = 7.521 Å, c = 12.171 Å, α = 97.74°, β = 92.66° and γ = 110.30° (Seth et al., CrystEngComm, 2015; COD 7218903). The relaxed volume is 4.7% smaller. In the measured cell, the relaxed fractional coordinates put every atom but H within 0.22 Å of its measured place, and every H within 0.42 Å. A measured place of H is often rough, above all where it was found with X-rays, which hardly see H and put it too near the atom that it is bonded to."], "notes_on_the_results": {"notes": ["DFT reaches this structure both by itself and after a learned potential has taken the relaxation's first steps. No distortion of lower symmetry was looked for, except any that an order of spins or orbitals brings, so the crystal may be unstable against one.", "The strongest bonds, judged by their lengths, form separate C₁₀H₁₀ON₆Cl₂ groups, and the shortest contact between those is H–O at 1.88 Å. Between atoms other than H it is N–N at 2.88 Å.", "No moments survive from a start with parallel spins.", "The band gap is indirect, from the zone-boundary point k = (0, 0.5, 0) to a point near k = (−0.03, 0.13, 0.12). The least direct gap lies at a point near k = (−0.02, 0.21, 0.07). Here k is in the reciprocal axes of the conventional cell."]}, "run_times": {"relaxation_and_ground_state": ["The learned potential PET-MAD, first guess at the structure, which DFT may not use (58 atoms): 57 s on 4 vCPUs (AMD EPYC).", "r²SCAN+rVV10 single point, 2 runs (58 atoms, 18 k-points, spin-polarised): 17 to 18 s each on 16 vCPUs (Intel Xeon).", "r²SCAN+rVV10 relaxation, 5 runs (58 atoms): from 9 s (18 k-points, 2 steps) to 74 s (18 k-points, 20 steps) on 16 vCPUs (AMD EPYC), summing to 2.5 min.", "r²SCAN+rVV10 single point with band energies, 2 runs (58 atoms, 18 k-points): 13 s (bands at 38 k-points) and 26 s (bands at 94 k-points) on 16 vCPUs (AMD EPYC).", "Together these used 64 vCPU-minutes."]}}